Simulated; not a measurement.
{"series": "Sharp joins with Re2Al(103)", "what_changes": "the other conductor, and with it the match of the lattices", "about": "These values are gathered from the members' own records, and the series may have further members that aren't given here. A pair of members is compared in the methods that have both. The methods disagree on it if two put it in opposite orders, each by more than any stated margin, and it's otherwise too close to tell if one is within that margin. Signs are counted likewise. A percentage is null where the mean size is within the margin. Agreement between methods doesn't show that they're right.", "quantities": [{"quantity": "the specific resistance at 300 K, in fΩ m²", "methods_and_checks": ["Landauer transmission at zero bias between perfect leads, by plane-wave DFT, with every method on one structure. The value is 1/G − (1/G₁ + 1/G₂)/2, where G₁ and G₂ are the ballistic conductances of the two leads alone. This method missed its lab check. On sharp joins of 27 pairs of elemental metals, the main method differed from the resistances measured in cold, mostly sputtered multilayers by a factor of 1.8 on average, with 16 too high, and several off by over threefold. A magnet counted by a quarter of the sum of its two spins' resistances. Without the 4 pairs that mix most in those samples the mean factor was 1.6. Where two pairs' measurements differ by over 75%, it ordered them rightly 83% of the time. Through a layer of h-BN it was many orders of magnitude under the one measurement, whose transferred sheet may not have been in clean contact. We found no usable measurement for a conducting liner, a residue or a compound's join."], "members": [{"member": "Cu(111)", "note": "18:5 cells of Cu:Re2Al, with their closest rows 3° apart and strains of up to 1.5%. Other forms, in r²SCAN: 1.38 (0.01 J/m² higher).", "r²SCAN": 1.4, "PBEsol": 1.34, "LAK": 1.5, "PBEsol+SOC": 1.37}, {"member": "Mo(110)", "note": "6:2 cells of Mo:Re2Al, with their closest rows 0° apart and strains of up to 2.8%.", "r²SCAN": 1.8, "PBEsol": 1.72, "LAK": 1.89, "PBEsol+SOC": 1.71}, {"member": "Ru(0001)", "note": "18:6 cells of Ru:Re2Al, with their closest rows 0° apart and strains of up to 2.8%. Other forms, in r²SCAN: 1.52 (0.04 J/m² higher).", "r²SCAN": 1.54, "PBEsol": 1.48, "LAK": 1.62, "PBEsol+SOC": 1.5}], "agreement": {"margin": 0.02, "all methods": {"on_each_member's_sign": {"agree": 3, "disagree": 0}, "on_each_pair's_order": {"agree": 3, "disagree": 0}}, "PBEsol against r²SCAN": {"on_each_member's_sign": {"agree": 3, "disagree": 0}, "on_each_pair's_order": {"agree": 3, "disagree": 0}, "mean_difference": -0.0667, "mean_absolute_difference_as_percent_of_the_mean_size": 4.2, "mean_absolute_difference_in_changes_between_members_as_percent_of_their_mean_size": 5.0}, "LAK against r²SCAN": {"on_each_member's_sign": {"agree": 3, "disagree": 0}, "on_each_pair's_order": {"agree": 3, "disagree": 0}, "mean_difference": 0.09, "mean_absolute_difference_as_percent_of_the_mean_size": 5.7, "mean_absolute_difference_in_changes_between_members_as_percent_of_their_mean_size": 5.0}, "PBEsol+SOC against r²SCAN": {"on_each_member's_sign": {"agree": 3, "disagree": 0}, "on_each_pair's_order": {"agree": 3, "disagree": 0}, "mean_difference": -0.0533, "mean_absolute_difference_as_percent_of_the_mean_size": 3.4, "mean_absolute_difference_in_changes_between_members_as_percent_of_their_mean_size": 15.0}}}, {"quantity": "the work of adhesion (the least, where several interfaces were parted), in J/m²", "methods_and_checks": ["Plane-wave DFT, at 0 K, with the other methods as single points. Works of adhesion missed our lab check, on 12 similar pairs, nearly all with Cu. Clean cells at 0 K differed from the measurements, most of which were made hot, by 99% of their size on average (10 too high)."], "members": [{"member": "Cu(111)", "note": "18:5 cells of Cu:Re2Al, with their closest rows 3° apart and strains of up to 1.5%.", "r²SCAN": 3.48, "PBEsol": 3.69, "RPBE": 2.76}, {"member": "Mo(110)", "note": "6:2 cells of Mo:Re2Al, with their closest rows 0° apart and strains of up to 2.8%.", "r²SCAN": 5.94, "PBEsol": 6.09, "RPBE": 5.14}, {"member": "Ru(0001)", "note": "18:6 cells of Ru:Re2Al, with their closest rows 0° apart and strains of up to 2.8%.", "r²SCAN": 5.17, "PBEsol": 5.44, "RPBE": 4.41}], "agreement": {"margin": 0.05, "all methods": {"on_each_member's_sign": {"agree": 3, "disagree": 0}, "on_each_pair's_order": {"agree": 3, "disagree": 0}}, "PBEsol against r²SCAN": {"on_each_member's_sign": {"agree": 3, "disagree": 0}, "on_each_pair's_order": {"agree": 3, "disagree": 0}, "mean_difference": 0.21, "mean_absolute_difference_as_percent_of_the_mean_size": 4.3, "mean_absolute_difference_in_changes_between_members_as_percent_of_their_mean_size": 4.9}, "RPBE against r²SCAN": {"on_each_member's_sign": {"agree": 3, "disagree": 0}, "on_each_pair's_order": {"agree": 3, "disagree": 0}, "mean_difference": -0.76, "mean_absolute_difference_as_percent_of_the_mean_size": 15.6, "mean_absolute_difference_in_changes_between_members_as_percent_of_their_mean_size": 3.3}}}]}